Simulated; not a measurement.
{"formula": "LiPb2GaBr6", "space_group": "R3", "property": "refractive index and optical absorption", "method": {"name": "r²SCAN+rVV10 by independent particles, moved to HSE06's gap, without excitons, local fields, phonons or spin–orbit coupling", "program": "dft", "known_error": "In our tests on 54 crystals with direct gaps over 1.2 eV, it missed the refractive index measured below the gap by 3% on average, while Abbe numbers were about a quarter too high, and absorption near the edge was often only half the measured."}, "notes": ["If p, d or f levels of Pb form a band edge, spin–orbit coupling mixes them, which can brighten a weak or forbidden transition, though not one that parity forbids.", "The onsets share the error of HSE06's gap. In our tests on 56 compounds of Tl, Pb or Bi, HSE06 without spin–orbit coupling missed the measured gap by 0.5 eV on average, and was usually too wide.", "If this is a halide perovskite, its gap with the coupling is far too narrow: in our tests by 0.5 eV with germanium, and in static cubic cells by 1.1 to 2.1 with tin and 1.5 with lead.", "Coordinates of k are in the reciprocal axes of the conventional cell.", "The remaining notes are on the crystal's structure and ground state.", "Without spin–orbit coupling, the gap in r²SCAN+rVV10 of a halide of Tl or Pb is typically about 10% too narrow.", "With spin–orbit coupling a gap in r²SCAN+rVV10 is usually too narrow, so it needn't be nearer the real one than the gap without."], "caution": "Some of these results are doubtful; see the notes after them.", "values": {"refractive_index_at_long_wavelengths": 2.17, "electronic_permittivity": 4.72, "refractive_index_at_589_nm": 2.29, "refractive_index_at_589_nm_by_polarisation": {"across c": 2.3, "along c": 2.28}, "birefringence_at_long_wavelengths": 0.014, "birefringence_at_589_nm": 0.013, "abbe_number": 13, "onset_of_direct_absorption_at_1_per_μm_eV": 3.33, "onset_above_band_gap_eV": 0.21, "onset_of_direct_absorption_at_10_per_μm_eV": 3.96, "direct_absorption_at_589_nm_per_μm": 0, "efficiency_of_an_ideal_solar_cell_0.5_μm_thick_by_direct_absorption_percent": 1.9}, "structure": {"cell": {"a": 7.378, "c": 20.359}, "sites": [["Li", "3a", 0, 0, 0], ["Pb", "3a", 0, 0, 0.192], ["Pb", "3a", 0, 0, 0.6829], ["Ga", "3a", 0, 0, 0.4927], ["Br", "9b", 0.0076, 0.7066, 0.0873], ["Br", "9b", 0.0338, 0.3481, 0.5952]], "relaxed_in": "r²SCAN+rVV10", "starting_structure": "a calculated one from the Alexandria database"}, "ground_state": {"method": "r²SCAN+rVV10", "program": "dft", "energy_above_hull_meV_per_atom": 84, "magnetic_order": "none"}, "notes_on_the_results": {"notes": ["Every transition is moved up by 0.43 eV, which makes the least direct gap 3.31 eV, as in HSE06. The band gap in HSE06 is 3.12 eV, and without phonons nothing is absorbed between the two.", "The transition across r²SCAN+rVV10's least direct gap, at the zone-boundary point k = (0, 0.5, 1), is weak: its Kane energy 2|p|²/m is 0.39 eV, as a mean over polarisations (0.02 across c and 1.1 along c). The first transition at that point whose mean Kane energy is 1 eV or more lies 0.92 eV higher.", "The polarisations' onsets lie close together: their spread, from where one reaches 1 per μm to where all do, is 0.05 eV.", "Up to 10 eV, the mean ε₂, smoothed by 0.1 eV, has a peak of 10 at 5.3 eV.", "Sunlight (AM1.5G) offers 1.3 mA/cm² above the band gap of 3.12 eV, of which a film 500 nm thick on a mirror, with no reflection at its front, absorbs 0.8 by direct transitions. With only the radiative loss of a perfect absorber with that gap, a film's efficiency would be 1.9%.", "Spin–orbit coupling, which is left out, narrows the least direct gap by 0.81 eV, and may move the onsets by as much. The Abbe number would be lower, with the edge so near to blue light. A solar cell's efficiency could be far from this one."]}, "run_times": {"this_property": ["HSE06 single point with band energies (10 atoms, 3×3×3 k-mesh, bands at 4 k-points): 49 s on 16 vCPUs (Intel Xeon).", "r²SCAN+rVV10 single point with independent-particle optics (10 atoms, 4×4×4 k-mesh, 99 bands, k·p interpolation between the k-points): 53 s on 4 vCPUs (Intel Xeon).", "r²SCAN+rVV10 single point with independent-particle optics (10 atoms, 4×4×4 k-mesh, 1 k-point for the optics, 24 empty bands): 72 s on 4 vCPUs (Intel Xeon).", "Together these used 21 vCPU-minutes."]}}